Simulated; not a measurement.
{"formula": "C13H10CrO5S", "space_group": "P-1", "property": "spin–orbit splittings at the band edges", "method": {"name": "r²SCAN with spin–orbit coupling", "program": "dft", "known_error": "In our tests on 11 semiconductors with no atom heavier than tellurium, r²SCAN's split-off energies were typically 5% under the measured ones (in Carrier and Wei, arXiv:cond-mat/0403409), while its gaps are usually too narrow, and its spin splittings have had only one test against measurement (Sakano et al., arXiv:1205.3005)."}, "notes": ["The bands, and so the gap, were made self-consistent with spin–orbit coupling, with no atom moved.", "The crystal has an inversion, which with time reversal keeps every level twofold, so no band's spins are split.", "Coordinates of k are in the reciprocal axes of the conventional cell."], "caution": "The crystal's structure or ground state is in some doubt; see the notes after the results.", "structure": {"cell": {"a": 7.325, "b": 9.429, "c": 10.589, "alpha": 70.89, "beta": 73.57, "gamma": 77.42}, "sites": [["Cr", "2i", 0.1668, 0.2994, 0.2375], ["H", "2i", 0.0277, 0.0759, 0.0723], ["H", "2i", 0.0895, 0.1941, 0.6734], ["H", "2i", 0.174, 0.8964, 0.1066], ["H", "2i", 0.2418, 0.9435, 0.6402], ["H", "2i", 0.2826, 0.0668, 0.018], ["H", "2i", 0.2655, 0.3446, 0.7386], ["H", "2i", 0.3111, 0.4305, 0.4337], ["H", "2i", 0.3986, 0.7516, 0.2363], ["H", "2i", 0.4816, 0.4873, 0.2742], ["H", "2i", 0.4413, 0.5805, 0.5677], ["C", "2i", 0.0038, 0.6943, 0.5945], ["C", "2i", 0.0402, 0.659, 0.8444], ["C", "2i", 0.1582, 0.4999, 0.218], ["C", "2i", 0.1641, 0.0163, 0.0968], ["C", "2i", 0.2341, 0.1502, 0.6868], ["C", "2i", 0.3189, 0.0098, 0.6685], ["C", "2i", 0.334, 0.2354, 0.7231], ["C", "2i", 0.3452, 0.3298, 0.0674], ["C", "2i", 0.4021, 0.2039, 0.3161], ["C", "2i", 0.3974, 0.961, 0.2765], ["C", "2i", 0.459, 0.4099, 0.3775], ["C", "2i", 0.4792, 0.8185, 0.2611], ["C", "2i", 0.4957, 0.0499, 0.3103], ["O", "2i", 0.1123, 0.6716, 0.4976], ["O", "2i", 0.1383, 0.6291, 0.2057], ["O", "2i", 0.1686, 0.6371, 0.8945], ["O", "2i", 0.4586, 0.354, 0.9654], ["O", "2i", 0.5049, 0.2573, 0.3689], ["S", "2i", 0.1613, 0.0403, 0.2602]], "relaxed_in": "r²SCAN+rVV10", "starting_structure": "a measured one from the Crystallography Open Database"}, "values": {"r²SCAN_gap_without_the_coupling_eV": 1.85, "r²SCAN_gap_with_the_coupling_eV": 1.85, "valence_top_at": "zone-boundary point k = (0.5, 0.5, 0.5)", "conduction_bottom_at": "near k = (0, 0.33, 0.37)", "valence_spin_splitting_meV": 0, "valence_spin_splitting_coefficient_α_eV_Å": 0, "conduction_spin_splitting_meV": 0, "conduction_spin_splitting_coefficient_α_eV_Å": 0}, "ground_state": {"method": "r²SCAN+rVV10", "program": "dft", "energy_above_hull_meV_per_atom": 351, "magnetic_order": "none"}, "notes_on_the_results": {"notes": ["Without the coupling, neither edge is a threefold level that lies clear of the other bands, so no split-off energy is given.", "The remaining notes are on the crystal's structure and ground state.", "Its volume ends 9% smaller than in the measured structure from which it began. The calculation leaves out thermal and zero-point expansion.", "In our tests on crystals of molecules, so narrow a gap in r²SCAN+rVV10 was typically 25 to 40% narrower than HSE06's."]}, "run_times": {"this_property": ["r²SCAN single point, 2 runs (60 atoms): 10 s (18 k-points) and 22 s (72 k-points) on 16 vCPUs (AMD EPYC).", "r²SCAN single point with band energies, 2 runs (60 atoms, 18 k-points): 21 s (bands at 77 k-points) and 34 s (bands at 51 k-points) on 16 vCPUs.", "r²SCAN+SOC single point with band energies (60 atoms, 18 k-points, with a search for the band edges over many further k-points): 50 s on 16 vCPUs (Intel Xeon).", "Together these used 37 vCPU-minutes."]}}